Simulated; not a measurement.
{"formula": "C11H7AuIN", "space_group": "P-1", "property": "Bader charges", "method": {"name": "r²SCAN+rVV10, with Bader's analysis of the density", "program": "our DFT code", "known_error": "In our tests on over 100 crystals, our DFT code's and VASP's mean charges of an element differed by 0.01 e in the median, and by about 0.3 e at most, in perchlorates, where our DFT code's match a calculation with all the electrons."}, "notes": ["Sites are numbered by element in the order of the structure's list, and are given only where an element's atoms differ by 0.05 e or more.", "A Bader charge is not an oxidation state: in a salt it's usually smaller, and in an alloy it also counts how the atoms share the space.", "Our own script averages the atoms' charges, and gives any maximum of the density on a bond between two like atoms of a non-metal or metalloid to those atoms.", "The values leave out spin–orbit coupling.", "The remaining notes are on the crystal's structure and ground state.", "In a crystal of molecules, the gap in r²SCAN+rVV10 was typically 35 to 45% narrower than by G₀W₀ in our tests.", "With spin–orbit coupling a gap in r²SCAN+rVV10 is usually too narrow, so it needn't be nearer the real one than the gap without."], "structure": {"cell": {"a": 4.632, "b": 9.644, "c": 12.173, "alpha": 100.75, "beta": 89.73, "gamma": 98.79}, "sites": [["N", "2i", 0.1102, 0.2763, 0.3951], ["H", "2i", -0.0262, 0.4592, 0.6034], ["H", "2i", 0.0395, 0.3616, 0.9692], ["H", "2i", 0.0942, 0.1076, 0.9529], ["H", "2i", 0.2173, 0.9001, 0.7581], ["H", "2i", 0.3148, 0.5458, 0.1173], ["H", "2i", 0.3233, 0.3889, 0.7279], ["H", "2i", 0.4204, 0.035, 0.0854], ["Au", "2i", 0.4941, 0.1694, 0.5586], ["C", "2i", 0.0817, 0.6845, 0.6749], ["C", "2i", 0.1094, 0.5386, 0.6643], ["C", "2i", 0.1851, 0.3318, 0.0273], ["C", "2i", 0.2165, 0.1869, 0.0179], ["C", "2i", 0.2425, 0.7892, 0.753], ["C", "2i", 0.2598, 0.231, 0.4517], ["C", "2i", 0.3019, 0.5005, 0.734], ["C", "2i", 0.3375, 0.434, 0.1089], ["C", "2i", 0.3983, 0.1462, 0.0905], ["C", "2i", 0.4383, 0.7507, 0.8259], ["C", "2i", 0.469, 0.6039, 0.8165], ["I", "2i", 0.1856, 0.8722, 0.2837]], "relaxed_in": "r²SCAN+rVV10", "starting_structure": "a measured one from the Crystallography Open Database"}, "values": {"mean_charges_e": {"N": -1.56, "H": 0.07, "Au": 0.19, "C": 0.11, "I": -0.32}, "charges_of_unlike_sites_e": {"C1": 0.4, "C2": -0.01, "C3": -0.03, "C4": -0.04, "C5": 0.02, "C6": 0.98, "C7": -0.02, "C8": -0.03, "C9": -0.04, "C10": 0.0, "C11": -0.01}, "mean_basin_volumes_Å3": {"N": 16.6, "H": 6.8, "Au": 30.2, "C": 10.9, "I": 48.4}}, "ground_state": {"method": "r²SCAN+rVV10", "program": "our DFT code", "energy_above_hull_meV_per_atom": 262, "magnetic_order": "none"}, "notes_on_the_results": {"notes": ["The remaining notes are on the crystal's structure and ground state.", "Its volume ends 6% smaller than in the measured structure from which it began. The calculation leaves out thermal and zero-point expansion."]}, "run_times": {"this_property": ["Our DFT code, r²SCAN+rVV10 single point with Bader charges (42 atoms, 96 k-points): 22 s on 16 vCPUs (AMD EPYC)."]}}